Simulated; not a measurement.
{"formula": "Ba3AlF9", "space_group": "Pnma", "property": "point defect", "of": {"defect": "interstitial Al"}, "method": {"name": "HSE06 supercell at one k-point, with the atoms held where r²SCAN left them after a search in PBEsol, and corrected for its size", "program": "VASP 6.6.1, with our DFT code for the band gap and the permittivities, and pydefect 0.10.1 for the correction"}, "notes": ["Charges from +3 to −3 were calculated, in a supercell of 104 atoms whose images lie 11.1 Å apart. There, at one mean-value k-point, away from Γ, VASP relaxed 19 defect structures with PBEsol, and then, with r²SCAN, the best at each charge that the defect held. A relaxation stops, often at its first step in the second functional, once it is predicted to gain under 4 meV more in the first or 8 meV in the second, and that gain is counted. One that runs out of steps may have up to 50 meV left. The size correction (after Kumagai and Oba) uses a static permittivity of 8 to 55 by axis.", "Each charge's spin was chosen at a k-point that splits degenerate levels, and in PBEsol unless another came close there, so a higher one may be the true one. Only its likeliest places were calculated, so a lower one may have been missed. Only the nearest neighbours are listed, so longer bonds may be left out.", "The remaining notes are on the crystal's structure and ground state.", "The gap of a halide in r²SCAN is typically 25 to 35% too narrow, by our tests."], "caution": "Some of these results are doubtful; see the notes after them.", "values": {"host_band_gap_eV": 8.95, "stable_charges": [3, 1, 0, -1, -2, -3], "transition_levels": [{"charges": "+3/+1", "above_valence_band_eV": 6.3, "below_conduction_band_eV": 2.65}, {"charges": "+1/0", "above_valence_band_eV": 6.37, "below_conduction_band_eV": 2.58}, {"charges": "0/-1", "above_valence_band_eV": 7.19, "below_conduction_band_eV": 1.76}, {"charges": "-1/-2", "above_valence_band_eV": 7.27, "below_conduction_band_eV": 1.68}, {"charges": "-2/-3", "above_valence_band_eV": 7.38, "below_conduction_band_eV": 1.57}]}, "structure": {"cell": {"a": 10.072, "b": 5.543, "c": 14.835}, "sites": [["Ba", "4c", 0.053, 0.25, 0.1015], ["Ba", "4c", 0.1699, 0.25, 0.5429], ["Ba", "4c", 0.2653, 0.25, 0.8202], ["Al", "4c", 0.4788, 0.25, 0.1682], ["F", "4c", 0.1381, 0.25, 0.275], ["F", "4c", 0.3281, 0.25, 0.1011], ["F", "4c", 0.3601, 0.25, 0.6523], ["F", "8d", 0.0458, 0.0179, 0.4071], ["F", "8d", 0.0812, 0.5192, 0.7413], ["F", "8d", 0.1491, 0.0032, 0.9567]], "relaxed_in": "r²SCAN", "starting_structure": "a measured one from the Crystallography Open Database"}, "ground_state": {"method": "r²SCAN", "program": "our DFT code", "energy_above_hull_meV_per_atom": 8, "magnetic_order": "none"}, "notes_on_the_results": {"notes": ["VASP then ran HSE06 on seven of the defect's structures and on the perfect cell, with the atoms held. Those are the states that were stable in r²SCAN or might become so, and the hybrid hasn't tested any other charge. The valence-band top is the perfect cell's highest level, moved by r²SCAN's step from its k-point to the true top, and the gap of 8.9 eV is HSE06's by our DFT code.", "As the Fermi level rises through the gap, the defect's charge goes from +3 to +1, then 0, then −1, then −2, then −3. (+3/+1) lies 6.30 eV above the valence-band top and 2.65 eV below the conduction-band bottom. It takes more than one electron at once (negative U), and there the charge +2 lies 0.45 eV higher. (+1/0) lies 6.37 eV above the valence-band top and 2.58 eV below the conduction-band bottom. (0/−1) lies 7.19 eV above the valence-band top and 1.76 eV below the conduction-band bottom. (−1/−2) lies 7.27 eV above the valence-band top and 1.68 eV below the conduction-band bottom. (−2/−3) lies 7.38 eV above the valence-band top and 1.57 eV below the conduction-band bottom.", "Counting from the valence-band top, the study from r²SCAN's energies, in the same gap, has (+3/0) at 6.33 eV; (0/−1) at 7.17 eV; (−1/−2) at 7.26 eV; (−2/−3) at 7.42 eV.", "At a charge of +3, it has 6 F at 1.73 to 1.87 Å, and 2 F atoms have moved 1.5 Å towards it. At a charge of +1, it has 4 F at 1.83 to 2.13 Å, and one F atom has moved 1.3 Å towards it. At a charge of 0, with one unpaired electron and 39% of the atoms' spin on one Al, it has 2 F at 1.79 to 1.99 Å, and one F atom has moved 1.4 Å off its site. At a charge of −1, with two unpaired electrons and 38% of the atoms' spin on one Al, it has 1 F at 1.85 Å, and one F atom has moved 1.8 Å away from it. At a charge of −2, with one unpaired electron and 38% of the atoms' spin on one Al, it has 1 F at 1.81 Å, and 4 F atoms have moved 1.6 to 2.0 Å off their sites.", "The charges −1 and −2 are stable by 0.06 eV at most, which is within this method's error, so they may not all be stable. HSE06 often makes so wide a gap too narrow, by a few tenths of an eV or, in the widest, by over 2 eV, so levels may lie further from one edge or both than is given, and one just inside the true gap may be missed."], "on_the_method": {"known_error": "This sort of defect wasn't checked systematically, but donors' levels deeper than 0.1 eV were 0.3 eV from measured ones on average, and anion vacancies' 0.5 eV."}}, "run_times": {"this_property": ["Our DFT code, r²SCAN single point (52 atoms, 12 k-points): 26 s on 4 vCPUs (AMD EPYC).", "Our DFT code, HSE06 single point (52 atoms, 8 k-points): 2.5 min on 32 vCPUs (AMD EPYC).", "Our DFT code, r²SCAN single point with band energies (52 atoms, 30 k-points, bands at 4 k-points): 21 s on 16 vCPUs (AMD EPYC).", "Our DFT code, r²SCAN DFPT Γ-point phonons, permittivity and Born charges with their ground state (52 atoms, 12 k-points, further k-points of its own for the field's response): 3.6 min on 16 vCPUs (AMD EPYC).", "pydefect, finite-size charge corrections, 30 runs: 2 to 4 s each on 4 vCPUs, summing to 94 s.", "Its runs, timed or not, include those on the perfect crystal, and the semilocal search for the defect's structures."]}}